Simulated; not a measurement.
{"formula": "KPu2O7", "space_group": "Pm", "property": "magnetic ground state among collinear orders", "method": {"name": "r²SCAN+U (U = 1 eV on Pu)", "program": "dft", "known_error": "Our tests don't give its error for the magnetic order of a compound of Np or Pu, and it can choose the wrong order, or give one to a crystal that really has none."}, "notes": ["The moments are spins alone, and a site's is that within a sphere whose radius is about 0.4 of its atom's shortest bond.", "A label such as Pu2 counts that element's sites, in the structure's order.", "The values with spin–orbit coupling rest on a further run, with no atom moved and the spins started along c. All the others leave it out. A small change in an actinide's spin doesn't show that the coupling matters little.", "The moments on plutonium are the spins alone, without the orbital moment, which opposes the spin and is usually as large or larger. The real moments on plutonium, and their order, may be quite different, or they may vanish.", "With spin–orbit coupling a gap in r²SCAN+U is usually too narrow, so it needn't be nearer the real one than the gap without.", "With a U, an order of the f orbitals can distort a crystal far more than it really does."], "caution": "Some of these results are doubtful; see the notes after them.", "values": {"magnetic_order": "antiferromagnetic", "kind_of_order_is_decided_in_this_method": true, "net_moment_μB_per_formula_unit": 0.0, "site_moments_μB": {"Pu2": [1.73, -1.73], "Pu1": [1.07, -1.07], "O4": [0.09, -0.09], "O7": [0.06, -0.06], "O6": [0.12, -0.12], "O3": [0.07, -0.07], "O5": [0.05, -0.05]}, "with_spin_orbit": {"sizes_of_spin_moments_μB": {"Pu": {"from": 0.98, "to": 1.54}}}, "without_it_on_the_same_k_points": {"sizes_of_spin_moments_μB": {"Pu": {"from": 1.07, "to": 1.73}}}, "list_of_orders": [{"order": "the ground state's order (spins opposed in all of the Pu1–Pu2 pairs at 3.44 Å, all of the Pu2–Pu2 pairs at 4.17 Å, all of the Pu1–Pu1 pairs at 4.17 Å, none of the Pu1–Pu2 pairs at 4.19 Å and none at 5.61 Å)", "energy_meV_per_magnetic_atom": -14.7}, {"order": "spins opposed in all of the Pu1–Pu2 pairs at 3.44 Å, all of the Pu2–Pu2 pairs at 4.17 Å, all of the Pu1–Pu1 pairs at 4.17 Å, none of the Pu1–Pu2 pairs at 4.19 Å and all at 5.61 Å", "energy_meV_per_magnetic_atom": -14.5}, {"order": "spins opposed in none of the Pu1–Pu2 pairs at 3.44 Å, all of the Pu2–Pu2 pairs at 4.17 Å, all of the Pu1–Pu1 pairs at 4.17 Å, none of the Pu1–Pu2 pairs at 4.19 Å and all at 5.61 Å", "energy_meV_per_magnetic_atom": -13.9}, {"order": "spins opposed in all of the Pu1–Pu2 pairs at 3.44 Å, all of the Pu2–Pu2 pairs at 4.17 Å, all of the Pu1–Pu1 pairs at 4.17 Å, all of the Pu1–Pu2 pairs at 4.19 Å and none at 5.61 Å", "energy_meV_per_magnetic_atom": -3.4}, {"order": "parallel spins", "energy_meV_per_magnetic_atom": 0}]}, "structure": {"cell": {"a": 6.344, "b": 4.169, "c": 7.014, "beta": 92.56}, "sites": [["K", "1a", 0, 0, 0], ["Pu", "1b", 0.2475, 0.5, 0.6228], ["Pu", "1b", 0.4826, 0.5, 0.1901], ["O", "1a", 0.241, 0, 0.6249], ["O", "1a", 0.4882, 0, 0.1991], ["O", "1b", 0.2096, 0.5, 0.2902], ["O", "1b", 0.323, 0.5, 0.9097], ["O", "1b", 0.5165, 0.5, 0.5489], ["O", "1b", 0.7434, 0.5, 0.0975], ["O", "1b", 0.9778, 0.5, 0.6775]], "relaxed_in": "r²SCAN+U (U = 1 eV on Pu)", "starting_structure": "a calculated one from the Alexandria database"}, "ground_state": {"method": "r²SCAN+U", "program": "dft", "energy_above_hull_meV_per_atom": 186}, "notes_on_the_results": {"notes": ["By their coarse meshes of k-points, the list's energies can be several meV off.", "The crystal's relaxation began in space group Cmmm with 10 atoms in the primitive cell, and didn't keep that symmetry.", "Spins are opposed in all of the Pu1–Pu2 pairs at 3.44 Å and in all of the Pu1–Pu1 pairs at 4.17 Å. The spins form (1 1 −1) layers 1.1 to 2.1 Å apart, two up and two down. The pairs that O bridges at over 140° are Pu–O–Pu at 4.17 Å (176 to 178°), all opposed; and Pu–O–Pu at 4.19 Å (166°), all parallel.", "This is the lowest state found from 17 collinear starts. The list's distances and energies, per Pu, are from rougher runs with fewer k-points, on the structure relaxed from parallel spins. With the full k-points, and relaxed only where that promised a gain, this state lies 14.7 meV per Pu below parallel spins. Relaxing this order promised next to no gain, so its structure is the one to which the parallel start relaxed. The list leaves out further states, from −13.8 up.", "The electrons with a U may settle in several states, and this is the lowest that a search found in this cell. The orbitals with a U have less symmetry than the starting structure, and the atoms were free to follow."]}}